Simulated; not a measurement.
{"formula": "MnAu4Sn", "space_group": "P4/mmm", "property": "electric field gradients and quadrupole couplings", "method": {"name": "r²SCAN", "program": "dft", "known_error": "These runs use the DFT code's usual PAW data, as the ground state did."}, "notes": ["The gradients are for atoms at rest. Vzz is the tensor's principal value of largest size. A coupling is the size of eQVzz/h, for the isotope's tabulated quadrupole moment Q (Stone, IAEA, INDC(NDS)-0833, 2021). A site's number counts its element's sites in the structure's order.", "Spin–orbit coupling is left out, which can move the gradients at and beside Au and Sn. In our tests it moved some heavy elements' by next to nothing, and Bi's in Bi₂Se₃ by over half.", "The gradients are those of the magnetic state, whose order, uneven filling of the orbitals or slight distortion can give a site a gradient or an asymmetry that the structure's symmetry forbids. Where it makes a site's atoms differ, the largest is given. An NQR line leaves out the hyperfine field of that order, which would split it.", "The remaining notes are on the crystal's structure and ground state.", "r²SCAN can give a metal moments that are too large, or that the real one lacks, and can choose the wrong order."], "caution": "Some of these results are doubtful; see the notes after them.", "structure": {"cell": {"a": 3.591, "c": 8.58}, "sites": [["Mn", "1a", 0, 0, 0], ["Au", "2g", 0, 0, 0.3228], ["Au", "2h", 0.5, 0.5, 0.1583], ["Sn", "1d", 0.5, 0.5, 0.5]], "relaxed_in": "r²SCAN", "starting_structure": "a calculated one from the Alexandria database"}, "values": {"sites": {"Mn": {"Vzz_1e21_V_per_m2": -2.28, "asymmetry": 0.0, "isotope": "55Mn", "quadrupole_coupling_size_MHz": 18.2, "highest_NQR_line_MHz": 5.46}, "Au1": {"Vzz_1e21_V_per_m2": -9.56, "asymmetry": 0.0, "Vzz_axis": "along c (along its bonds to Au and Mn)", "isotope": "197Au", "quadrupole_coupling_size_MHz": 126, "highest_NQR_line_MHz": 63.2}, "Au2": {"Vzz_1e21_V_per_m2": -9.53, "asymmetry": 0.0, "Vzz_axis": "along c (along its bonds to Au and Sn)", "isotope": "197Au", "quadrupole_coupling_size_MHz": 126, "highest_NQR_line_MHz": 63.0}, "Sn": {"Vzz_1e21_V_per_m2": -6.75, "asymmetry": 0.0}}}, "ground_state": {"method": "r²SCAN", "program": "dft", "energy_above_hull_meV_per_atom": 59, "magnetic_order": "antiferromagnetic"}, "notes_on_the_results": {"notes": ["By Löwdin's projections in the DFT code, Au1's d orbitals hold 9.70 electrons, and dxy + dx²−y² − (dxz + dyz)/2 − dz² is +0.02, with z along the axis of Vzz; Au2's d orbitals hold 9.73 electrons, and dxy + dx²−y² − (dxz + dyz)/2 − dz² is +0.04, with z along the axis of Vzz. These counts move charge from anions to cations, so they compare only between sites with like neighbours, and to about 0.03 electron. A positive imbalance makes Vzz more positive, but uneven p orbitals, which aren't counted, often outweigh it.", "The gradient at Au1 and Au2 is less sure than the known error says. Those of linear gold(I) were 11 to 38% too small, and those of square-planar gold(III) up to 1.9 mm/s off, most of all where the measured one is near zero.", "At Mn and Sn, a coarser mesh of k-points may change the gradient by up to a quarter, or by 0.04 × 10²¹ V/m² where it is small."]}, "run_times": {"this_property": ["r²SCAN single point with electric field gradients (12 atoms, 900 k-points, spin-polarised): 34 s on 16 vCPUs (Intel Xeon).", "r²SCAN single point with electric field gradients on a coarser k-mesh as a check (12 atoms, 392 k-points, spin-polarised): 65 s on 4 vCPUs (Intel Xeon).", "r²SCAN single point (12 atoms, 392 k-points, spin-polarised): 28 s on 16 vCPUs (AMD EPYC).", "Together these used 21 vCPU-minutes."]}}